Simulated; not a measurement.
{"series": "The I2 stacking fault on (0 0 0 1) in wurtzite InN, by normal strain", "what_changes": "the normal strain", "about": "These values are gathered from the members' own records, and the series may have further members that aren't given here. A pair of members is compared in the methods that have both. The methods disagree on it if two put it in opposite orders, each by more than any stated margin, and it's otherwise too close to tell if one is within that margin. Signs are counted likewise. A percentage is null where the mean size is within the margin. Agreement between methods doesn't show that they're right.", "quantities": [{"quantity": "the fault's energy, in mJ/m²", "methods_and_checks": [{"for": ["−3% of normal strain", "+3% of normal strain"], "about": "r²SCAN relaxed a member in the DFT code, with plane waves and PAW, and any other functional is a single point on that structure, scaled to its own volume but for HSE06 and TASK. The strain lies along the normal, with the plane's lattice held. Every functional's energy is at r²SCAN's constant normal stress, and counts the work done against that, which is most of the strain's effect, so their agreement on it says little. Against measured intrinsic, I2 and single Shockley faults in 20 semiconductors, the median error was 10% (6 mJ/m²) in r²SCAN, 11% in HSE06, 18% in PBEsol and 29% in LDA. r²SCAN missed by a factor of 1.7 to 4.6 in ZnO, where it was low, and in GaN, InN, BeO, ZnS and ZnSe, where it was high. Other stackings' energies weren't checked. The effect of strain or of carriers hasn't been checked against measurements."}, {"for": ["none"], "about": "r²SCAN relaxed a member in the DFT code, with plane waves and PAW, and any other functional is a single point on that structure, scaled to its own volume but for HSE06 and TASK. Against measured intrinsic, I2 and single Shockley faults in 20 semiconductors, the median error was 10% (6 mJ/m²) in r²SCAN, 11% in HSE06, 18% in PBEsol and 29% in LDA. r²SCAN missed by a factor of 1.7 to 4.6 in ZnO, where it was low, and in GaN, InN, BeO, ZnS and ZnSe, where it was high. Other stackings' energies weren't checked."}], "members": [{"member": "−3% of normal strain", "r2SCAN": 118.0, "HSE06": 140.0, "PBEsol": 99.3, "LDA": 96.7}, {"member": "none", "r2SCAN": 84.0, "HSE06": 101.0, "PBEsol": 68.8, "LDA": 68.9}, {"member": "+3% of normal strain", "r2SCAN": 61.3, "HSE06": 75.1, "PBEsol": 48.3, "LDA": 49.7}], "agreement": {"margin": 2.0, "all methods": {"on_each_member's_sign": {"agree": 3, "disagree": 0}, "on_each_pair's_order": {"agree": 3, "disagree": 0}}, "HSE06 against r2SCAN": {"on_each_member's_sign": {"agree": 3, "disagree": 0}, "on_each_pair's_order": {"agree": 3, "disagree": 0}, "mean_difference": 17.6, "mean_absolute_difference_as_percent_of_the_mean_size": 20.1, "mean_absolute_difference_in_changes_between_members_as_percent_of_their_mean_size": 14.5}, "PBEsol against r2SCAN": {"on_each_member's_sign": {"agree": 3, "disagree": 0}, "on_each_pair's_order": {"agree": 3, "disagree": 0}, "mean_difference": -15.6, "mean_absolute_difference_as_percent_of_the_mean_size": 17.8, "mean_absolute_difference_in_changes_between_members_as_percent_of_their_mean_size": 10.1}, "LDA against r2SCAN": {"on_each_member's_sign": {"agree": 3, "disagree": 0}, "on_each_pair's_order": {"agree": 3, "disagree": 0}, "mean_difference": -16.0, "mean_absolute_difference_as_percent_of_the_mean_size": 18.2, "mean_absolute_difference_in_changes_between_members_as_percent_of_their_mean_size": 17.1}}}, {"quantity": "the narrowing of the gap in the repeated cell, in eV", "methods_and_checks": [{"for": ["−3% of normal strain", "+3% of normal strain"], "about": "Repeating the fault confines an edge that it doesn't bind, which lessens a narrowing or makes it negative. A lone fault has no such part. r²SCAN relaxed a member in the DFT code, with plane waves and PAW, and any other functional is a single point on that structure, scaled to its own volume but for HSE06 and TASK. Against 12 measured falls of an exciton's energy at stacking faults, HSE06's narrowing had a median error of 23% (0.03 eV). It was within 15% for six of seven faults in 4H-SiC and 78% too large for the (4,1) fault, and 31 to 52% too small in GaN, ZnO and GaAs. Other boundaries' levels weren't checked. Cells half as long again moved five narrowings by 0.02 eV (14%) on average, and more than doubled 3C-SiC's, which is polar. The effect of strain or of carriers hasn't been checked against measurements."}, {"for": ["none"], "about": "Repeating the fault confines an edge that it doesn't bind, which lessens a narrowing or makes it negative. A lone fault has no such part. r²SCAN relaxed a member in the DFT code, with plane waves and PAW, and any other functional is a single point on that structure, scaled to its own volume but for HSE06 and TASK. Against 12 measured falls of an exciton's energy at stacking faults, HSE06's narrowing had a median error of 23% (0.03 eV). It was within 15% for six of seven faults in 4H-SiC and 78% too large for the (4,1) fault, and 31 to 52% too small in GaN, ZnO and GaAs. Other boundaries' levels weren't checked. Cells half as long again moved five narrowings by 0.02 eV (14%) on average, and more than doubled 3C-SiC's, which is polar."}], "members": [{"member": "−3% of normal strain", "HSE06": 0.077, "r2SCAN": 0.066, "TASK": 0.079}, {"member": "none", "HSE06": 0.078, "r2SCAN": 0.058, "TASK": 0.086}, {"member": "+3% of normal strain", "HSE06": 0.05, "TASK": 0.056}], "agreement": {"margin": 0.01, "all methods": {"on_each_member's_sign": {"agree": 3, "disagree": 0}, "on_each_pair's_order": {"agree": 2, "disagree": 0, "too_close_to_tell": 1}}, "TASK against HSE06": {"on_each_member's_sign": {"agree": 3, "disagree": 0}, "on_each_pair's_order": {"agree": 2, "disagree": 0, "too_close_to_tell": 1}, "mean_difference": 0.00533, "mean_absolute_difference_as_percent_of_the_mean_size": 7.8, "mean_absolute_difference_in_changes_between_members_as_percent_of_their_mean_size": 21.4}, "r2SCAN against HSE06": {"on_each_member's_sign": {"agree": 2, "disagree": 0}, "on_each_pair's_order": {"agree": 0, "disagree": 0, "too_close_to_tell": 1}, "mean_difference": -0.0155, "mean_absolute_difference_as_percent_of_the_mean_size": 20.0, "mean_absolute_difference_in_changes_between_members_as_percent_of_their_mean_size": null}}}]}